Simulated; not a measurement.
{"formula": "LaNiIr", "space_group": "C2/m", "property": "Bader charges", "method": {"name": "r²SCAN, with Bader's analysis of the density", "program": "our DFT code", "known_error": "In our tests on over 100 crystals, our DFT code's and VASP's mean charges of an element differed by 0.01 e in the median, and by about 0.3 e at most, in perchlorates, where our DFT code's match a calculation with all the electrons."}, "notes": ["Sites are numbered by element in the order of the structure's list, and are given only where an element's atoms differ by 0.05 e or more.", "A Bader charge is not an oxidation state: in a salt it's usually smaller, and in an alloy it also counts how the atoms share the space.", "Our own script averages the atoms' charges, and gives any maximum of the density on a bond between two like atoms of a non-metal or metalloid to those atoms.", "Electrons between the atoms, as in an electride, count as an atom's unless the density has a maximum there.", "The values leave out spin–orbit coupling."], "structure": {"cell": {"a": 9.761, "b": 4.251, "c": 5.496, "beta": 97.65}, "sites": [["La", "4i", 0.3002, 0, 0.2616], ["Ni", "4i", 0.4347, 0, 0.7759], ["Ir", "2a", 0, 0, 0], ["Ir", "2c", 0, 0, 0.5]], "relaxed_in": "r²SCAN", "starting_structure": "a calculated one from the Alexandria database"}, "values": {"mean_charges_e": {"La": 1.38, "Ni": -0.35, "Ir": -1.02}, "charges_of_unlike_sites_e": {"Ir1": -0.97, "Ir2": -1.08}, "mean_basin_volumes_Å3": {"La": 20.5, "Ni": 14.2, "Ir": 21.8}}, "ground_state": {"method": "r²SCAN", "program": "our DFT code", "energy_above_hull_meV_per_atom": 80, "magnetic_order": "none"}, "notes_on_the_results": {"notes": ["The remaining notes are on the crystal's structure and ground state.", "Another structure of this formula, one from Alexandria in space group Imma, lies 74 meV per atom below the crystal."]}, "run_times": {"this_property": ["Our DFT code, r²SCAN single point with Bader charges (6 atoms, 864 k-points): 61 s on 4 vCPUs (Intel Xeon)."]}}